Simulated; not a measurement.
{"formula": "C16H32N4O8S2", "space_group": "P-1", "property": "band gap", "method": {"name": "HSE06, without phonons or spin–orbit coupling, but for the values that name the coupling", "program": "dft", "known_error": "In our tests on crystals of molecules or rare-gas atoms, HSE06's gap was 2 to 4.6 eV narrower than our G₀W₀'s and 3.8 narrower than one measured band gap, though 0.3 above one edge of absorption."}, "notes": ["Coordinates of k are in the reciprocal axes of the conventional cell."], "values": {"band_gap_eV": 4.09, "gap_type": "direct", "valence_top_at": "zone-boundary point k = (0, 0.5, 0)", "conduction_bottom_at": "zone-boundary point k = (0, 0.5, 0)", "least_direct_gap_eV": 4.09, "band_gap_with_spin_orbit_eV": 4.09}, "structure": {"cell": {"a": 7.939, "b": 8.086, "c": 9.436, "alpha": 72.05, "beta": 66.9, "gamma": 79.52}, "sites": [["C", "2i", 0.0388, 0.418, 0.4826], ["C", "2i", 0.0359, 0.7374, 0.406], ["C", "2i", 0.1819, 0.733, 0.2674], ["C", "2i", 0.1879, 0.42, 0.3352], ["C", "2i", 0.2227, 0.5024, 0.7863], ["C", "2i", 0.2582, 0.5734, 0.2308], ["C", "2i", 0.2792, 0.3119, 0.7848], ["C", "2i", 0.3275, 0.6268, 0.6298], ["H", "2i", 0.021, 0.1381, 0.5695], ["H", "2i", 0.035, 0.2137, 0.9527], ["H", "2i", 0.0752, 0.5262, 0.8083], ["H", "2i", 0.1167, 0.8231, 0.6376], ["H", "2i", 0.1951, 0.1966, 0.0255], ["H", "2i", 0.2371, 0.8538, 0.1849], ["H", "2i", 0.2147, 0.9866, 0.9105], ["H", "2i", 0.2445, 0.5275, 0.8853], ["H", "2i", 0.2648, 0.2882, 0.682], ["H", "2i", 0.2529, 0.841, 0.729], ["H", "2i", 0.3234, 0.8999, 0.5275], ["H", "2i", 0.3172, 0.5963, 0.5286], ["H", "2i", 0.3568, 0.8202, 0.9017], ["H", "2i", 0.3711, 0.5709, 0.1197], ["H", "2i", 0.4243, 0.2831, 0.7707], ["H", "2i", 0.4723, 0.6214, 0.6125], ["O", "2i", 0.132, 0.1348, 0.2918], ["O", "2i", 0.2347, 0.8626, 0.8991], ["O", "2i", 0.3752, 0.1235, 0.3922], ["O", "2i", 0.4138, 0.2736, 0.1149], ["N", "2i", 0.1726, 0.1882, 0.9291], ["N", "2i", 0.2522, 0.8091, 0.6279], ["S", "2i", 0.2854, 0.2223, 0.2795]], "relaxed_in": "r²SCAN+rVV10", "starting_structure": "a measured one from the Crystallography Open Database"}, "ground_state": {"method": "r²SCAN+rVV10", "program": "dft", "energy_above_hull_meV_per_atom": 125, "band_gap_eV": 3.38, "magnetic_order": "none"}, "notes_on_the_results": {"notes": ["The valence bands are as high at the zone-boundary point k = (0.5, 0.5, 0), to within 0.01 eV.", "The conduction bands are as low at a point near k = (0.08, 0.41, −0.24), to within 0.01 eV.", "Spin–orbit coupling doesn't change the gap in r²SCAN on this structure, and so is taken not to change HSE06's.", "The remaining notes are on the crystal's structure and ground state.", "Its volume ends 6% smaller than in the measured structure from which it began. The calculation leaves out thermal and zero-point expansion."]}, "run_times": {"this_property": ["HSE06 single point with band energies (62 atoms, 12 k-points, bands at 7 k-points): 34 s on 16 vCPUs (AMD EPYC).", "r²SCAN single point, 2 runs (62 atoms): 9 s (18 k-points) and 19 s (96 k-points) on 16 vCPUs (AMD EPYC).", "r²SCAN single point with band energies, 3 runs (62 atoms, 18 k-points): from 8 s (bands at 15 k-points) to 22 s (bands at 94 k-points) on 16 vCPUs (AMD EPYC), summing to 43 s.", "r²SCAN+SOC single point with band energies (62 atoms, 18 k-points, with a search for the band edges over many further k-points): 55 s on 16 vCPUs (AMD EPYC).", "Together these used 43 vCPU-minutes.", "Of these, the runs added for a study of the band edges with spin–orbit coupling (methods run: r²SCAN, r²SCAN+SOC) used 34 vCPU-minutes.", "A calculation may also rest on runs that weren't added for it."]}}